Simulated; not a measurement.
{"material": "amorphous Al₂O₃", "defect": "interstitial Al", "method": "These results are calculated by density functional theory, in the hybrid HSE06 unless a key names another functional. The film is modelled by 6 periodic cells, with no surface, which were chosen from 8 for a low energy and a wide gap. First the learned potential PET-MAD-S 1.6 quenched them from the melt at about 60 K/ps, with springs to keep hot anions from pairing. r²SCAN then aged each by keeping whichever of over 100 local disturbances lowered it, and r²SCAN+rVV10 relaxed it to zero stress. Plain r²SCAN then relaxed its atoms once more. Each site is a random hollow of a cell. The film only relaxes about the defect, and isn't melted or annealed with it. The search can move the defect by a bond or more, and to another place at each charge. Our plane-wave PAW DFT code relaxed each charge at fixed volume and spin, first in r²SCAN (500 eV) from distorted starts and from the neighbouring charges' structures, and then in HSE06 (450 eV) from the best of those, at the k-point (¼, ¼, ¼), with Γ too for the band edges. Spin–orbit coupling and zero-point motion are left out. Charged cells have Kumagai and Oba's correction, and vertical levels that of Gake et al., both in our own code, with the film's dielectric constants from perturbation theory in r²SCAN, at Γ in one to three of its cells.", "known_error": "In our tests, mostly on vacancies, H and main-group guests in oxides and nitrides, a site's thermodynamic level in HSE06 moved by 0.05 eV in VASP at the same structures (root mean square), by 0.2 in a cell four times as large, and by 0.2 with 60% more starts, which moved a mean of six sites by 0.1. Most hardly moved, and a few by 1 eV or more. Those starts moved HSE06's vertical levels by 0.4 eV, and formation energies in both HSE06 and r²SCAN by 0.2, apart from two sites in Si₃N₄. Where we compared them, HSE06's gaps of such cells lay from about 1.5 eV under measured ones (SiO₂ and AlN) to about 1 over (Nb₂O₅), so whether a level near an edge is in a real film's gap isn't settled.", "check_against_measurements": "In HSE06, eleven vertical levels in amorphous oxides were 0.9 eV from measured absorption, photoemission and detrapping energies (root mean square), which misses our bar of 0.6, though an absorption also has the attraction that these leave out. The error in a change was 1.2 eV, against 2.1 for predicting none. HSE06's thermodynamic levels in two silicate glasses failed against redox potentials in melts: under 80% of pairs were in order, and changes were worse than predicting none. A melt compensates each charge and these cells don't, and the errors follow the defect's charge, by about 1 eV for each unit.", "definitions": "A level is the Fermi level at which two relaxed charges are equal in energy, whatever barrier lies between them. A vertical level keeps the atoms of its first charge, and has no attraction between electron and hole. Each method's edges are its own highest filled and lowest empty levels of the same cell with nothing added. They can be tail states, and they and the film's own traps can lie on the miscoordinated atoms that a fast quench leaves. U is the level at which a charge gains an electron less that at which it loses one. It is given only at sites where every carrier is on or beside the defect, so its mean needn't be the difference of the mean levels. A carrier counts as spread if under about half of it lies in a sphere of 15 atoms' volume. So small a cell can't hold a shallow, hydrogen-like state. A state with no unpaired electron is spin-restricted. Each method has its own state of each charge, which is the lowest that it found, except that one with a spread carrier has to be 0.7 eV lower to count, and one with a carrier trapped elsewhere 0.5 eV. Charges that weren't tried can be lower, as the film itself can trap further carriers. A bond is any contact within 0.45 Å of the covalent radii's sum that no third atom bridges at over 80°. Formation energies have the Fermi level at the method's own valence edge, and exchange atoms with fcc Al. They leave out what the glass itself gained, where undoing the defect shows a gain. An atom's spin or share is that in its Voronoi cell.", "charges_tried": ["+3", "+2", "+1"], "site": "3 of 6", "place_angstrom": [9.06, 0.9, 7.8], "the_host_cells_atoms_by_number_of_bonds_in_r2scan": {"Al": {"4": 24, "5": 19, "6": 1}, "O": {"2": 4, "3": 59, "4": 3}}, "structure_before_relaxing_made_from_the_r2scan_host": {"lattice_angstrom": [[10.36, -0.039, 0.271], [-0.034, 10.699, -0.003], [0.277, 0.0, 10.578]], "positions_angstrom": {"Al1": [6.64, 3.49, 2.89], "Al2": [4.87, 0.6, 7.61], "Al3": [2.27, 4.06, 1.76], "Al4": [3.29, 3.56, 9.6], "Al5": [0.26, 8.84, 6.88], "Al6": [3.86, 2.22, 3.16], "Al7": [3.17, 7.87, 3.93], "Al8": [5.97, -0.2, 2.23], "Al9": [10.06, 8.43, 10.14], "Al10": [8.07, 2.17, 9.55], "Al11": [4.71, -0.04, 4.65], "Al12": [8.14, 10.13, 8.16], "Al13": [0.46, 6.26, 5.13], "Al14": [3.46, 5.35, 4.43], "Al15": [5.37, 5.02, 0.51], "Al16": [1.55, 4.8, 7.58], "Al17": [7.13, 4.72, 5.48], "Al18": [10.1, 0.79, 10.67], "Al19": [1.89, 7.46, 0.78], "Al20": [8.29, 7.27, 4.02], "Al21": [7.85, 9.95, 4.78], "Al22": [5.95, 6.98, 3.01], "Al23": [2.87, 0.37, 9.79], "Al24": [0.23, 5.87, 2.11], "Al25": [1.54, 1.74, 7.71], "Al26": [4.91, 2.13, 0.48], "Al27": [2.73, 7.64, 8.69], "Al28": [7.89, 6.03, 0.9], "Al29": [6.01, 8.45, 6.64], "Al30": [8.56, 1.35, 2.71], "Al31": [9.77, 3.57, 4.16], "Al32": [2.48, 9.98, 6.29], "Al33": [5.62, 10.11, 9.77], "Al34": [0.95, 1.42, 2.79], "Al35": [4.57, 7.96, 0.97], "Al36": [2.71, 10.08, 2.18], "Al37": [9.54, 3.67, 7.27], "Al38": [4.51, 5.61, 7.4], "Al39": [10.14, 9.27, 2.44], "Al40": [4.81, 3.06, 5.75], "Al41": [7.15, 7.49, 9.43], "Al42": [9.93, 0.85, 5.75], "Al43": [10.46, 4.06, 10.46], "Al44": [6.22, 3.58, 8.28], "O45": [9.73, 6.1, 3.99], "O46": [8.01, 3.18, 8.09], "O47": [0.76, 10.31, 5.93], "O48": [9.71, 9.16, 8.56], "O49": [5.12, 10.07, 6.33], "O50": [7.03, 6.0, 4.34], "O51": [5.39, 2.39, 2.24], "O52": [5.5, 8.72, 2.36], "O53": [8.98, 8.91, 3.73], "O54": [2.1, 6.56, 4.51], "O55": [1.24, 0.91, 9.28], "O56": [1.8, 3.81, 10.6], "O57": [6.08, 3.57, 4.6], "O58": [1.96, 5.85, 1.54], "O59": [8.75, 4.0, 5.64], "O60": [3.99, 3.88, 0.65], "O61": [2.33, 10.07, 0.54], "O62": [8.89, 0.64, 4.27], "O63": [9.52, 5.29, 1.0], "O64": [4.83, 7.33, 7.3], "O65": [8.72, 0.54, 9.47], "O66": [9.81, 9.76, 0.74], "O67": [3.24, 9.4, 4.8], "O68": [7.5, 0.5, 1.72], "O69": [6.82, 5.84, 10.0], "O70": [4.52, 6.76, 4.11], "O71": [0.61, 4.18, 2.72], "O72": [6.48, 0.24, 8.48], "O73": [6.27, 4.9, 6.99], "O74": [6.35, -0.06, 4.04], "O75": [3.4, 4.04, 3.31], "O76": [10.36, 2.04, 7.15], "O77": [5.26, 6.37, 12.15], "O78": [8.5, 10.51, 6.46], "O79": [2.94, 0.8, 7.09], "O80": [3.82, 1.87, 9.85], "O81": [7.62, 7.09, 2.31], "O82": [2.41, 2.12, 2.14], "O83": [4.13, 1.72, 4.85], "O84": [1.13, 10.33, 2.92], "O85": [2.72, 6.01, 7.96], "O86": [10.08, 7.45, 6.29], "O87": [6.79, 4.61, 1.56], "O88": [3.88, 4.59, 5.97], "O89": [6.04, 8.53, 10.32], "O90": [5.19, 0.34, 0.63], "O91": [4.09, 0.24, 2.92], "O92": [7.08, 8.35, 5.21], "O93": [0.41, 2.14, 4.32], "O94": [2.04, 8.68, 7.39], "O95": [2.98, 8.29, 2.2], "O96": [10.09, 1.34, 1.84], "O97": [8.33, 3.04, 3.17], "O98": [6.45, 2.78, 9.97], "O99": [4.09, 10.17, 8.88], "O100": [7.21, 8.49, 7.98], "O101": [10.36, 4.52, 8.72], "O102": [8.67, 7.4, 10.3], "O103": [3.35, 7.56, -0.3], "O104": [0.7, 4.76, 6.04], "O105": [5.34, 2.32, 7.24], "O106": [2.33, 3.29, 8.04], "O107": [1.25, 7.65, 9.76], "O108": [4.68, 4.48, 8.83], "O109": [9.48, 2.62, 10.47], "O110": [10.73, 7.66, 2.03], "Al111": [9.06, 0.9, 7.8]}}, "gap_in_hse06_ev": 5.53, "gap_in_r2scan_ev": 4.41, "levels": [{"charges": "+3/+2", "above_valence_edge_in_hse06_ev": 3.64, "below_conduction_edge_in_hse06_ev": 1.89, "above_valence_edge_in_r2scan_ev": 2.67}, {"charges": "+2/+1", "above_valence_edge_in_hse06_ev": 3.57, "below_conduction_edge_in_hse06_ev": 1.95, "above_valence_edge_in_r2scan_ev": 2.84}, {"charges": "+3/+1", "above_valence_edge_in_hse06_ev": 3.61, "below_conduction_edge_in_hse06_ev": 1.92, "above_valence_edge_in_r2scan_ev": 2.75}], "vertical_levels": [{"from_charge": "+2", "to_charge": "+3", "above_valence_edge_in_hse06_ev": 1.54, "below_conduction_edge_in_hse06_ev": 3.98}, {"from_charge": "+2", "to_charge": "+1", "above_valence_edge_in_hse06_ev": 5.17, "below_conduction_edge_in_hse06_ev": 0.35}, {"from_charge": "+1", "to_charge": "+2", "above_valence_edge_in_hse06_ev": 1.39, "below_conduction_edge_in_hse06_ev": 4.13}], "u_by_charge_in_hse06_ev": {"+2": -0.07}, "gained_by_the_glass_itself_in_hse06_ev": 0.39, "gained_by_the_glass_itself_in_r2scan_ev": 0.27, "states_in_hse06": [{"charge": "+3", "unpaired_electrons": 0, "lowest_of_the_charges_tried_at_fermi_levels": "below 3.61 eV", "formation_energy_in_r2scan_ev": -6.91, "correction_included_in_hse06_ev": 1.92, "bonds_of_the_added_Al": "O at 1.74, O at 1.75, O at 1.77, O at 1.83 Å", "Al_atoms_that_moved_over_1.2_angstrom_and_may_have_moved_the_defect": 1, "unpaired_electrons_tried_in_either_method": [0], "starts": {"HSE06": 1, "r²SCAN": 9}, "largest_force_ev_per_angstrom": 0.016, "relaxed_positions_of_atoms_that_moved_over_0.15_angstrom": {"Al1": [6.66, 3.65, 2.83], "Al2": [4.38, 0.59, 7.35], "Al4": [3.14, 3.6, 9.61], "Al5": [0.37, 8.8, 6.97], "Al6": [3.88, 2.45, 3.17], "Al8": [5.94, 0.16, 2.15], "Al9": [9.88, 8.34, 10.26], "Al10": [7.7, 1.7, 10.53], "Al11": [4.82, 0.33, 4.58], "Al12": [8.17, 9.87, 8.28], "Al13": [0.6, 6.32, 5.14], "Al14": [3.65, 5.39, 4.4], "Al15": [5.29, 5.22, 0.51], "Al16": [1.4, 4.71, 7.49], "Al17": [7.4, 4.64, 5.59], "Al19": [1.76, 7.34, 0.74], "Al20": [8.38, 7.39, 4.36], "Al21": [7.85, 10.09, 4.67], "Al22": [5.81, 7.46, 2.74], "Al23": [2.92, 0.4, 10.02], "Al25": [1.46, 1.67, 7.87], "Al26": [4.78, 2.37, 0.49], "Al27": [2.46, 7.57, 8.66], "Al28": [7.96, 6.1, 1.3], "Al29": [6.62, 7.56, 6.53], "Al30": [8.66, 1.65, 2.82], "Al31": [10.38, 3.65, 4.74], "Al32": [2.53, 9.95, 6.04], "Al33": [5.53, 10.24, 9.63], "Al35": [4.28, 8.32, 0.74], "Al36": [2.86, 9.98, 2.45], "Al37": [9.34, 3.33, 7.57], "Al38": [4.3, 5.53, 7.4], "Al40": [5.1, 3.3, 5.83], "Al41": [6.94, 7.37, 9.47], "Al43": [10.31, 3.98, 10.53], "Al44": [6.34, 4.0, 8.66], "O46": [7.78, 2.79, 8.11], "O47": [0.66, 10.18, 5.89], "O49": [4.44, 10.16, 6.04], "O50": [7.61, 6.33, 5.63], "O52": [5.45, 9.09, 2.13], "O55": [1.27, 0.81, 9.46], "O57": [6.15, 4.02, 4.48], "O59": [8.89, 3.71, 5.85], "O60": [3.92, 4.09, 0.6], "O61": [3.16, 10.04, 0.68], "O63": [9.48, 5.24, 1.13], "O64": [5.13, 7.01, 7.2], "O65": [8.52, 0.35, 9.67], "O67": [2.86, 9.4, 4.34], "O68": [7.53, 0.99, 1.66], "O69": [6.53, 5.63, 9.58], "O70": [4.65, 6.87, 3.96], "O71": [0.69, 4.18, 2.91], "O72": [6.51, -0.01, 8.26], "O73": [6.25, 4.39, 6.91], "O74": [6.44, 0.18, 3.95], "O75": [3.47, 4.2, 3.2], "O76": [10.33, 1.9, 7.26], "O77": [5.37, 6.77, 11.84], "O78": [8.31, 10.88, 6.62], "O79": [2.67, 0.85, 6.94], "O80": [3.7, 1.96, 10.01], "O81": [7.49, 6.96, 2.81], "O83": [4.31, 2.04, 4.81], "O84": [1.17, 10.4, 2.65], "O85": [2.55, 5.97, 7.88], "O86": [10.21, 7.39, 6.43], "O87": [6.71, 4.83, 1.52], "O89": [5.85, 8.62, 10.08], "O90": [5.55, 0.66, 0.38], "O91": [4.16, 0.46, 2.92], "O92": [7.09, 8.6, 5.2], "O93": [0.67, 2.03, 4.42], "O95": [2.92, 8.17, 2.1], "O97": [8.29, 3.27, 3.21], "O98": [6.45, 2.96, 10.14], "O99": [4.0, 10.42, 8.82], "O100": [7.45, 8.2, 7.99], "O101": [10.2, 4.43, 8.69], "O102": [8.38, 7.36, 10.58], "O103": [3.14, 7.55, -0.43], "O104": [0.85, 4.69, 5.81], "O105": [5.52, 1.91, 6.95], "O106": [2.17, 3.25, 8.1], "O107": [1.03, 7.53, 9.75], "O108": [4.52, 4.3, 8.67], "O109": [9.34, 2.52, 10.47], "Al111": [7.15, 1.35, 7.36]}}, {"charge": "+2", "unpaired_electrons": 1, "carriers": "on or beside the defect", "formation_energy_in_r2scan_ev": -4.24, "correction_included_in_hse06_ev": 0.82, "bonds_of_the_added_Al": "O at 1.78, O at 1.82, O at 1.90, O at 2.04 Å", "Al_atoms_that_moved_over_1.2_angstrom_and_may_have_moved_the_defect": 1, "atoms_with_most_spin": [{"atom": "Al111", "spin": 0.47}], "unpaired_electrons_tried_in_either_method": [1], "starts": {"HSE06": 1, "r²SCAN": 23}, "largest_force_ev_per_angstrom": 0.025, "relaxed_positions_of_atoms_that_moved_over_0.15_angstrom": {"Al1": [6.63, 3.66, 2.82], "Al2": [4.27, 0.69, 7.36], "Al5": [0.41, 8.77, 6.96], "Al6": [3.89, 2.4, 3.19], "Al7": [3.17, 7.73, 3.78], "Al8": [5.99, 0.14, 2.08], "Al9": [9.88, 8.35, 10.24], "Al10": [7.73, 1.71, 10.4], "Al11": [5.0, 0.38, 4.6], "Al12": [8.22, 9.9, 8.21], "Al13": [0.66, 6.28, 5.14], "Al14": [3.75, 5.35, 4.4], "Al15": [5.32, 5.2, 0.43], "Al16": [1.39, 4.69, 7.5], "Al17": [7.45, 4.61, 5.54], "Al19": [1.79, 7.32, 0.76], "Al20": [8.38, 7.36, 4.31], "Al21": [7.91, 10.08, 4.71], "Al22": [5.83, 7.44, 2.66], "Al23": [2.94, 0.39, 10.04], "Al24": [0.23, 5.79, 2.25], "Al25": [1.43, 1.66, 7.9], "Al26": [4.79, 2.36, 0.49], "Al27": [2.44, 7.57, 8.66], "Al28": [7.96, 6.08, 1.25], "Al29": [6.66, 7.53, 6.5], "Al30": [8.63, 1.64, 2.8], "Al31": [10.47, 3.6, 4.79], "Al32": [2.55, 9.93, 6.01], "Al33": [5.59, 10.26, 9.52], "Al35": [4.31, 8.34, 0.68], "Al36": [2.9, 9.95, 2.49], "Al37": [9.29, 3.26, 7.59], "Al38": [4.28, 5.56, 7.42], "Al40": [5.17, 3.3, 5.88], "Al41": [6.96, 7.36, 9.42], "Al42": [10.08, 0.78, 5.76], "Al43": [10.33, 3.97, 10.52], "Al44": [6.32, 3.9, 8.6], "O45": [9.83, 6.22, 4.09], "O46": [7.75, 2.66, 8.12], "O47": [0.69, 10.1, 5.83], "O49": [4.45, 10.26, 6.03], "O50": [7.66, 6.31, 5.6], "O52": [5.47, 9.07, 2.05], "O54": [2.3, 6.45, 4.52], "O55": [1.28, 0.79, 9.49], "O57": [6.11, 4.13, 4.45], "O59": [8.96, 3.71, 5.86], "O60": [3.93, 4.08, 0.62], "O61": [3.17, 10.03, 0.7], "O62": [9.03, 0.73, 4.26], "O63": [9.49, 5.22, 1.13], "O64": [5.16, 7.0, 7.16], "O65": [8.55, 0.3, 9.67], "O67": [2.88, 9.31, 4.34], "O68": [7.54, 1.01, 1.58], "O69": [6.59, 5.6, 9.53], "O70": [4.7, 6.83, 3.9], "O71": [0.68, 4.15, 2.93], "O72": [6.57, 0.02, 8.15], "O73": [6.34, 4.38, 6.89], "O74": [6.54, 0.11, 3.84], "O75": [3.47, 4.15, 3.23], "O76": [10.32, 1.85, 7.27], "O77": [5.41, 6.77, 11.75], "O78": [8.43, 10.73, 6.54], "O79": [2.58, 0.83, 6.92], "O80": [3.69, 1.97, 10.04], "O81": [7.52, 6.95, 2.76], "O83": [4.42, 2.06, 4.84], "O84": [1.2, 10.37, 2.66], "O85": [2.54, 5.97, 7.88], "O86": [10.35, 7.25, 6.56], "O87": [6.71, 4.82, 1.5], "O89": [5.86, 8.63, 10.0], "O90": [5.55, 0.64, 0.32], "O91": [4.2, 0.44, 2.97], "O92": [7.09, 8.57, 5.15], "O93": [0.74, 1.98, 4.44], "O95": [2.95, 8.14, 2.08], "O97": [8.24, 3.24, 3.22], "O98": [6.44, 2.98, 10.16], "O99": [4.0, 10.45, 8.81], "O100": [7.49, 8.19, 7.95], "O101": [10.19, 4.39, 8.67], "O102": [8.39, 7.36, 10.55], "O103": [3.14, 7.55, -0.45], "O104": [0.93, 4.64, 5.8], "O105": [5.29, 2.11, 7.3], "O106": [2.17, 3.24, 8.12], "O107": [1.03, 7.52, 9.77], "O108": [4.52, 4.38, 8.72], "O109": [9.37, 2.5, 10.42], "Al111": [7.03, 1.37, 7.08]}}, {"charge": "+1", "unpaired_electrons": 0, "carriers": "on or beside the defect", "lowest_of_the_charges_tried_at_fermi_levels": "above 3.61 eV", "formation_energy_in_r2scan_ev": -1.4, "correction_included_in_hse06_ev": 0.28, "bonds_of_the_added_Al": "O at 1.82, O at 1.85, O at 1.93, Al at 2.80 Å", "Al_atoms_that_moved_over_1.2_angstrom_and_may_have_moved_the_defect": 1, "unpaired_electrons_tried_in_either_method": [0, 2], "starts": {"HSE06": 2, "r²SCAN": 32}, "largest_force_ev_per_angstrom": 0.015, "relaxed_positions_of_atoms_that_moved_over_0.15_angstrom": {"Al1": [6.6, 3.65, 2.85], "Al2": [4.27, 0.71, 7.36], "Al4": [3.16, 3.63, 9.67], "Al5": [0.47, 8.75, 6.92], "Al7": [3.17, 7.68, 3.74], "Al8": [5.96, 0.08, 2.08], "Al10": [7.71, 1.64, 10.43], "Al11": [5.28, 0.53, 4.76], "Al12": [8.29, 9.93, 8.2], "Al13": [0.65, 6.27, 5.1], "Al14": [3.75, 5.31, 4.43], "Al15": [5.28, 5.19, 0.34], "Al16": [1.41, 4.7, 7.47], "Al17": [7.44, 4.57, 5.57], "Al19": [1.8, 7.3, 0.74], "Al20": [8.34, 7.31, 4.2], "Al21": [7.97, 10.02, 4.65], "Al22": [5.8, 7.36, 2.61], "Al23": [2.97, 0.41, 10.07], "Al25": [1.48, 1.69, 7.91], "Al26": [4.8, 2.35, 0.54], "Al27": [2.47, 7.56, 8.63], "Al29": [6.75, 7.52, 6.51], "Al30": [8.61, 1.6, 2.81], "Al31": [10.45, 3.59, 4.77], "Al32": [2.62, 9.92, 5.97], "Al33": [5.62, 10.27, 9.48], "Al35": [4.3, 8.34, 0.68], "Al36": [2.95, 9.95, 2.55], "Al37": [9.27, 3.18, 7.59], "Al40": [5.16, 3.27, 5.89], "Al42": [10.14, 0.75, 5.75], "Al43": [10.3, 3.95, 10.48], "Al44": [6.14, 3.4, 8.43], "O45": [9.83, 6.21, 4.05], "O46": [7.72, 2.47, 7.98], "O47": [0.75, 10.07, 5.78], "O48": [9.89, 9.17, 8.58], "O49": [4.45, 10.28, 6.02], "O50": [7.67, 6.27, 5.56], "O52": [5.44, 9.02, 2.05], "O54": [2.3, 6.42, 4.5], "O55": [1.32, 0.84, 9.5], "O56": [1.65, 3.79, 10.63], "O57": [6.08, 4.12, 4.48], "O59": [8.95, 3.68, 5.87], "O60": [3.9, 4.05, 0.67], "O61": [3.2, 10.07, 0.74], "O62": [9.09, 0.69, 4.25], "O63": [9.39, 5.21, 1.03], "O64": [5.27, 7.0, 7.23], "O65": [8.57, 0.25, 9.7], "O67": [2.89, 9.24, 4.33], "O68": [7.54, 0.98, 1.57], "O70": [4.69, 6.78, 3.89], "O71": [0.62, 4.13, 2.89], "O72": [6.6, 0.02, 8.11], "O73": [6.34, 4.34, 6.94], "O74": [6.64, 0.04, 3.75], "O76": [10.35, 1.83, 7.27], "O77": [5.27, 6.72, 11.75], "O78": [8.52, 10.67, 6.51], "O79": [2.57, 0.81, 6.92], "O80": [3.71, 1.98, 10.05], "O81": [7.48, 6.89, 2.65], "O83": [4.34, 2.08, 4.89], "O84": [1.22, 10.37, 2.68], "O86": [10.41, 7.2, 6.59], "O87": [6.59, 4.76, 1.53], "O89": [5.87, 8.66, 10.0], "O90": [5.56, 0.63, 0.31], "O91": [4.26, 0.43, 3.06], "O92": [7.13, 8.54, 5.13], "O93": [0.76, 1.98, 4.44], "O94": [2.24, 8.69, 7.31], "O95": [2.92, 8.13, 2.07], "O97": [8.2, 3.19, 3.26], "O98": [6.45, 2.92, 10.12], "O99": [4.02, 10.46, 8.81], "O100": [7.57, 8.23, 7.94], "O101": [10.2, 4.34, 8.63], "O102": [8.49, 7.57, 10.58], "O103": [3.14, 7.58, -0.47], "O104": [0.94, 4.62, 5.77], "O105": [5.06, 2.27, 7.49], "O107": [1.06, 7.5, 9.72], "O109": [9.35, 2.47, 10.36], "Al111": [7.08, 1.19, 6.8]}}]}